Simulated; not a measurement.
{"formula": "Cu2MgAlSe4", "space_group": "I-42m", "property": "Bader charges", "method": {"name": "r²SCAN, with Bader's analysis of the density", "program": "our DFT code", "known_error": "In our tests on over 100 crystals, our DFT code's and VASP's mean charges of an element differed by 0.01 e in the median, and by about 0.3 e at most, in perchlorates, where our DFT code's match a calculation with all the electrons."}, "notes": ["A Bader charge is not an oxidation state: in a salt it's usually smaller, and in an alloy it also counts how the atoms share the space.", "Our own script averages the atoms' charges, and gives any maximum of the density on a bond between two like atoms of a non-metal or metalloid to those atoms.", "Electrons between the atoms, as in an electride, count as an atom's unless the density has a maximum there."], "caution": "The crystal's structure or ground state is in some doubt; see the notes after the results.", "values": {"mean_charges_e": {"Cu": 0.49, "Mg": 1.64, "Al": 2.21, "Se": -1.21}, "mean_basin_volumes_Å3": {"Cu": 15.1, "Mg": 6.8, "Al": 6.4, "Se": 34.1}}, "structure": {"cell": {"a": 5.645, "c": 11.297}, "sites": [["Cu", "4d", 0, 0.5, 0.25], ["Mg", "2a", 0, 0, 0], ["Al", "2b", 0, 0, 0.5], ["Se", "8i", 0.2376, 0.2376, 0.3698]], "relaxed_in": "r²SCAN", "starting_structure": "a calculated one from the Alexandria database"}, "ground_state": {"method": "r²SCAN", "program": "our DFT code", "energy_above_hull_meV_per_atom": 33, "magnetic_order": "ferromagnetic", "kind_of_order_is_decided_in_this_method": false}, "notes_on_the_results": {"notes": ["The remaining notes are on the crystal's structure and ground state.", "The magnetic order is undecided, since the lowest states are too close to rank with confidence. DFT often gives a metal weak moments that the real one lacks, so this one's may not be real."]}, "run_times": {"this_property": ["Our DFT code, r²SCAN single point with Bader charges (8 atoms, 600 k-points, spin-polarised): 2.2 min on 4 vCPUs (AMD EPYC)."]}}